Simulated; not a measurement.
{"formula": "PtSnF6", "space_group": "C2/m", "property": "refractive index and optical absorption", "method": {"name": "r²SCAN+rVV10 by independent particles, moved to HSE06's gap, without excitons, local fields, phonons or spin–orbit coupling", "program": "dft", "known_error": "In our tests on 54 crystals with direct gaps over 1.2 eV, it missed the refractive index measured below the gap by 3% on average, while Abbe numbers were about a quarter too high, and absorption near the edge was often only half the measured."}, "notes": ["Local fields would lower the index and the absorption most for light polarised perpendicular to its layers. In our tests on four layered semiconductors, that index less the one within the layers was 0.2 to 0.6 too high, so a large birefringence may be half the real one, and a small one many times too small or of the wrong sign. If p, d or f levels of Pt form a band edge, spin–orbit coupling mixes them, which can brighten a weak or forbidden transition, though not one that parity forbids, and can shrink the spread between polarisations.", "If this gap lies between the filled and the empty d levels of Pt, excitations within that shell can absorb light far below it.", "The onsets share the error of HSE06's gap. We have no test on such crystals, and in our tests on nine compounds of Pd, Pt or Ir without moments, none an oxide, fluoride or chloride, HSE06 missed the measured gap by 0.3 eV on average, either way.", "Coordinates of k are in the reciprocal axes of the conventional cell.", "The remaining notes are on the crystal's structure and ground state.", "In our tests on compounds of Rh, Ir, Pd, Pt or Au with oxygen or a halogen, the gap in r²SCAN+rVV10 was typically 30 to 50% narrower than HSE06's, which may itself be too wide.", "With spin–orbit coupling a gap in r²SCAN+rVV10 is usually too narrow, so it needn't be nearer the real one than the gap without."], "caution": "Some of these results are doubtful; see the notes after them.", "values": {"refractive_index_at_long_wavelengths": 1.63, "electronic_permittivity": 2.66, "refractive_index_at_589_nm": 1.65, "refractive_index_at_589_nm_by_polarisation": {"at 46° from c": 1.62, "along b": 1.65, "at 26° from a": 1.68}, "birefringence_at_long_wavelengths": 0.061, "birefringence_at_589_nm": 0.062, "abbe_number": 38, "onset_of_direct_absorption_at_1_per_μm_eV": 3.5, "onset_above_band_gap_eV": 0.04, "onset_of_direct_absorption_at_10_per_μm_eV": 6.88, "direct_absorption_at_589_nm_per_μm": 0, "efficiency_of_an_ideal_solar_cell_0.5_μm_thick_by_direct_absorption_percent": 1.1}, "structure": {"cell": {"a": 8.936, "b": 5.595, "c": 4.811, "beta": 109.67}, "sites": [["Pt", "2a", 0, 0, 0], ["Sn", "2d", 0, 0.5, 0.5], ["F", "4i", 0.3107, 0, 0.595], ["F", "8j", 0.0948, 0.2462, 0.8111]], "relaxed_in": "r²SCAN+rVV10", "starting_structure": "a calculated one from the Alexandria database"}, "ground_state": {"method": "r²SCAN+rVV10", "program": "dft", "energy_above_hull_meV_per_atom": 91, "magnetic_order": "none"}, "notes_on_the_results": {"notes": ["Every transition is moved up by 1.48 eV, which makes the least direct gap 3.50 eV, as in HSE06. The band gap in HSE06 is 3.46 eV, and without phonons nothing is absorbed between the two.", "The transition across r²SCAN+rVV10's least direct gap, at a point near k = (0.01, 0.46, −0.5), is weak: its Kane energy 2|p|²/m is 0.06 eV, as a mean over polarisations. No transition at that point up to 3.0 eV higher has a mean Kane energy of 1 eV.", "Some polarisation reaches 1 per μm at 3.50 eV, and at 3.91 eV all of them do, a spread of 0.41 eV. The first polarisation lies nearly perpendicular to the bc plane and the last at 4° from c, 82° apart.", "Up to 10 eV, the mean ε₂, smoothed by 0.1 eV, has a peak of 4.0 at 9.5 eV.", "Spin–orbit coupling, which is left out, narrows the least direct gap by 0.18 eV, and may move the onsets by as much.", "The remaining notes are on the crystal's structure and ground state.", "The crystal's relaxation moved far from the starting structure.", "The crystal's relaxation began in space group P-1 with 8 atoms in the primitive cell, and ended within 0.03 Å of the higher symmetry of space group C2/m."]}, "run_times": {"this_property": ["HSE06 single point with band energies (8 atoms, 80 k-points, bands at 6 k-points): 17 s on 16 vCPUs (AMD EPYC).", "r²SCAN+rVV10 single point with independent-particle optics (8 atoms, 150 k-points, 67 bands, k·p interpolation between the k-points): 35 s on 4 vCPUs (AMD EPYC).", "r²SCAN+rVV10 single point with independent-particle optics (8 atoms, 150 k-points, 1 k-point for the optics, 18 empty bands): 23 s on 4 vCPUs (AMD EPYC).", "Together these used 8.4 vCPU-minutes."]}}